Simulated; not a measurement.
{"formula": "Ti4Fe5Zn", "space_group": "P4/mmm", "property": "magnetic ground state among collinear orders", "method": {"name": "r²SCAN", "program": "dft", "known_error": "On metals of V to Ni other than oxides and halides in our tests, it told rightly whether a magnet has a net moment or is an antiferromagnet in 82 of 96, made strong magnets' net moments 14% too large on average, and gave moments to 13 of 22 that have no magnetic order. Its competing phases and elements may have used any of our builds. Put on one zero, their energies agreed within 0.13 meV per atom in nine of ten, but about one magnetic run in fifty ended in another state."}, "notes": ["The moments are spins alone, and a site's is that within a sphere whose radius is about 0.4 of its atom's shortest bond.", "A label such as Ti1 counts that element's sites, in the structure's order.", "Moments that are too large can reverse the polarisation's sign, as they do in iron.", "r²SCAN puts the magnetic metals Cr, Fe and Co too low in energy beside many of their compounds, so one that has been made can seem unstable, most of all where that element is among its competing phases.", "In our tests r²SCAN made most magnetic metals' net moments too large, a few by over half. A weak moment can be several times too large, and even a large one may not be real."], "caution": "Some of these results are doubtful; see the notes after them.", "structure": {"cell": {"a": 3.03, "c": 14.663}, "sites": [["Ti", "2g", 0, 0, 0.1017], ["Ti", "2g", 0, 0, 0.305], ["Fe", "1c", 0.5, 0.5, 0], ["Fe", "2h", 0.5, 0.5, 0.2044], ["Fe", "2h", 0.5, 0.5, 0.4057], ["Zn", "1b", 0, 0, 0.5]], "relaxed_in": "r²SCAN", "starting_structure": "a calculated one from the Alexandria database"}, "values": {"magnetic_order": "ferrimagnetic", "kind_of_order_is_decided_in_this_method": true, "net_moment_μB_per_formula_unit": 5.15, "magnetisation_T": 0.45, "site_moments_μB": {"Ti1": -0.91, "Ti2": -0.93, "Fe1": 1.96, "Fe2": 2.01, "Fe3": 2.55, "Zn": -0.08}, "spin_polarisation_at_fermi_level_percent": -4, "list_of_orders": [{"order": "the ground state's order (spins opposed in all of the Fe2–Ti2 pairs at 2.60 Å, all of the Fe3–Ti2 pairs at 2.60 Å, none of the Fe3–Fe3 pairs at 2.77 Å and none of the Fe1–Fe2 pairs at 2.99 Å)", "energy_meV_per_magnetic_atom": 0}, {"order": "spins opposed in all of the Fe2–Ti2 pairs at 2.60 Å, all of the Fe3–Ti2 pairs at 2.60 Å, all of the Fe3–Fe3 pairs at 2.77 Å and none of the Fe1–Fe2 pairs at 2.99 Å", "energy_meV_per_magnetic_atom": 13.5}, {"order": "spins opposed in all of the Fe2–Ti2 pairs at 2.60 Å, all of the Fe3–Ti2 pairs at 2.60 Å, all of the Fe3–Fe3 pairs at 2.77 Å and half of the Fe1–Fe2 pairs at 2.99 Å (0.8 μB on only 3/4 of the Ti)", "energy_meV_per_magnetic_atom": 36}]}, "ground_state": {"method": "r²SCAN", "program": "dft", "energy_above_hull_meV_per_atom": 98}, "notes_on_the_results": {"notes": ["By their coarse meshes of k-points, the list's energies can be several meV off.", "The polarisation is averaged over about 0.1 eV, and is negative since it favours the minority spin.", "This is the lowest state found from 84 collinear starts. The list's distances and energies, per Fe, are from rougher runs with fewer k-points, on the structure relaxed from parallel spins. Some spins of a parallel start turned over by themselves, so there is no relaxed parallel state to compare with. The list leaves out further states, from +44 up."]}}